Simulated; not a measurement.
{"formula": "Ba2Lu2O5", "space_group": "Ima2", "property": "surface energy and band edges", "of": {"face": "(2 1 1)", "terminations": ["Lu2O3, with O at 0.71 Å beneath it as cut", "O, with BaO at 0.12 Å beneath it as cut"]}, "method": {"name": "r²SCAN on a slab", "program": "dft"}, "notes": ["The cut breaks 14.6 Ba–O (2.66 to 3.29 Å) and 6.1 Lu–O (2.10 to 2.31 Å) bonds per nm², for the two new faces together.", "The slab's two sides differ, so its energy and stress are their means, and any pair of numbers is in the order of the terminations.", "The slab is bare and stoichiometric. A learned potential (PET-OMat) chose its cut.", "The remaining notes are on the crystal's structure and ground state.", "The gap in r²SCAN is typically 20 to 30% too narrow, by our tests."], "caution": "Some of these results are doubtful; see the notes after them.", "values": {"mean_surface_energy_J_per_m2": null, "ionisation_energy_eV": null, "electron_affinity_eV": null}, "structure": {"cell": {"a": 16.55, "b": 6.312, "c": 6.132}, "sites": [["Ba", "8c", 0.1071, 0.0222, 0], ["Lu", "4a", 0, 0, 0.4933], ["Lu", "4b", 0.25, 0.5691, 0.0316], ["O", "4b", 0.25, 0.6412, 0.3651], ["O", "8c", 0.0113, 0.7456, 0.2461], ["O", "8c", 0.1373, 0.0642, 0.4721]], "relaxed_in": "r²SCAN", "starting_structure": "a calculated one from the Open Quantum Materials Database", "slab": {"atoms": 90, "thickness_A": 19.4, "surface_cell": {"a": 8.8, "b": 9.37, "gamma": 90.8}}}, "ground_state": {"method": "r²SCAN", "program": "dft", "energy_above_hull_meV_per_atom": 36, "magnetic_order": "none"}, "notes_on_the_results": {"notes": ["As cut, the slab has an electric field inside, from a polar cut or from charge that passes between its sides, and it wasn't relaxed. Another termination of this face needn't have one. Such a field tilts a slab's levels, and makes its energy depend on its thickness. So its figures are unreliable, and none is given as a value.", "The remaining notes are on the crystal's structure and ground state.", "Another structure of this formula, one built by analogy in space group Pbam, lies 6 meV per atom below the crystal."], "on_the_method": {"known_error": "None applies, since it gives no value."}}, "run_times": {"this_property": ["The learned potential PET-OMat, first guess at the structure, which DFT may not use (18 atoms): 13 s on 4 vCPUs (AMD EPYC).", "The learned potential PET-OMat, screening and relaxations of candidate slabs, 5 runs (at most 128 atoms): from 1.7 min (1 face) to 4.7 min (12 faces) on 16 vCPUs, summing to 15 min.", "r²SCAN single point, 22 runs: from 21 s (36 atoms, 30 k-points) to 21 min (90 atoms, 42 k-points, cell with vacuum) on 16 vCPUs, summing to 81 min.", "r²SCAN single point, 3 runs (18 atoms): from 24 s (54 k-points) to 38 s (48 k-points) on 4 vCPUs (AMD EPYC), summing to 96 s.", "r²SCAN single point, 2 runs: 46 s (18 atoms, 63 k-points) and 67 s (36 atoms, 30 k-points) on 4 vCPUs (Intel Xeon 6975P-C).", "r²SCAN single point (18 atoms, 735 k-points): 5 s on one H100 GPU.", "r²SCAN relaxation in a fixed cell, 2 runs (4 k-points, cell with vacuum, 6 steps): 76 s (72 atoms) and 1.9 min (108 atoms) on 16 vCPUs (AMD EPYC).", "r²SCAN single point with band energies (108 atoms, 6 k-points, bands at 14 k-points, cell with vacuum): 3.7 min on 16 vCPUs (AMD EPYC).", "r²SCAN single point with band energies, 2 runs (18 atoms, 32 k-points, bands at 1 k-point): 14 to 19 s each on 4 vCPUs.", "HSE06 single point, 2 runs: 28 s (18 atoms, 32 k-points) and 2.1 min (72 atoms, 2 k-points, cell with vacuum) on 16 vCPUs (AMD EPYC).", "Together these used 28 vCPU-hours and 5 s of an H100.", "These runs were for 8 cuts of its faces together."]}}